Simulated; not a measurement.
{"formula": "Cs4Pb9", "space_group": "P2_1/c", "property": "relaxed structure and formation energy", "method": {"name": "r²SCAN", "program": "our DFT code", "known_error": "On alloys and other crystals with few anions or none in our tests, it missed measured formation enthalpies by 0.05 eV per atom and volumes by 1.5% on average. Its competing phases and elements may have used any of our builds. Put on one zero, their energies agreed within 0.13 meV per atom in nine of ten, but about one magnetic run in fifty ended in another state."}, "notes": ["The values with spin–orbit coupling rest on a further run, with no atom moved. All the others leave it out. In our tests on six compounds, our DFT code and VASP differed by 0.01 eV per atom on average in the coupling's effect on the formation energy.", "The hull is built from a list of measured and predicted phases of these elements, in the same method. Most of those were relaxed by a learned potential and then loosely by DFT, which in a few left the potential's cell as it was.", "Without spin–orbit coupling, which lowers free atoms of Tl, Pb, Bi and Po, the cohesive energy is too high.", "A label such as Cs1 counts that element's sites, in the structure's order.", "The formation energy is relative to bcc Cs and fcc Pb.", "Our list of phases has no other structure of this formula, so none was compared.", "With spin–orbit coupling a gap in r²SCAN is usually too narrow, so it needn't be nearer the real one than the gap without."], "caution": "Some of these results are doubtful; see the notes after them.", "values": {"formation_energy_eV_per_atom": -0.332, "energy_above_hull_meV_per_atom": 0, "cohesive_energy_eV_per_atom": 2.49, "band_gap_eV": 1.09, "gap_is_direct": false, "least_direct_gap_eV": 1.18, "density_g_per_cm3": 6.46, "volume_Å3_per_atom": 47.39, "magnetic_order": "none", "formation_energy_with_spin_orbit_eV_per_atom": -0.368, "band_gap_with_spin_orbit_eV": 0.98, "least_direct_gap_with_spin_orbit_eV": 1.03, "dimensions_of_bonding": 3, "is_polar": false, "nearest_neighbours_Å": {"Pb–Pb": 3.09, "Cs–Pb": 3.88}, "neighbours": {"Cs1": "10 Pb at 3.88 to 4.81 Å and 4 Cs at 4.61 to 5.10 Å", "Cs2": "10 Pb at 3.94 to 4.70 Å and 2 Cs at 4.71 and 4.79 Å [1 more Pb at 5.00 Å]", "Cs3 and Cs4": "9 Pb at 3.95 to 4.72 Å and 3 Cs at 4.61 to 5.15 Å [more Pb from 5.41 Å]", "Pb1": "5 Pb at 3.13 to 3.38 Å and 3 Cs (1 at 4.10, 1 at 4.14 and 1 at 4.18 Å) [2 more Pb at 3.96 to 3.97 Å]", "Pb2 and Pb7": "4 Pb at 3.12 to 3.20 Å and 5 Cs at 3.98 to 4.70 Å [1 more Pb at 4.42 to 4.46 Å]", "Pb3 and Pb8": "4 Pb at 3.12 to 3.19 Å and 4 Cs at 3.94 to 4.28 Å [more Pb from 4.04 Å]", "Pb4, Pb5 and Pb9": "5 Pb at 3.09 to 3.44 Å and 4 Cs at 4.00 to 4.60 Å [more Pb from 4.04 Å]", "Pb6": "4 Pb at 3.09 to 3.16 Å and 4 Cs at 3.88 to 4.72 Å [2 more Pb at 3.97 to 4.14 Å]"}, "lowest_mixture_of_other_formulas": [{"formula": "CsPb4", "space_group": "I4/mmm", "share_of_atoms": 0.641, "formation_energy_eV_per_atom": -0.218, "structure_is_from": "Alexandria"}, {"formula": "CsPb", "space_group": "I4_1/acd", "share_of_atoms": 0.359, "formation_energy_eV_per_atom": -0.406, "structure_is_by_analogy": true}], "energy_above_that_mixture_meV_per_atom": -47}, "structure": {"cell": {"a": 10.199, "b": 15.2, "c": 17.562, "beta": 115.15}, "sites": [["Cs", "4e", 0.1363, 0.2331, 0.1193], ["Cs", "4e", 0.2343, 0.573, 0.3405], ["Cs", "4e", 0.2802, 0.55, 0.0186], ["Cs", "4e", 0.3008, 0.229, 0.9058], ["Pb", "4e", 0.0392, 0.5778, 0.5977], ["Pb", "4e", 0.1016, 0.6563, 0.776], ["Pb", "4e", 0.1031, 0.7174, 0.1351], ["Pb", "4e", 0.2917, 0.6845, 0.5608], ["Pb", "4e", 0.2954, 0.0066, 0.2772], ["Pb", "4e", 0.3177, 0.0136, 0.1034], ["Pb", "4e", 0.4383, 0.6729, 0.8704], ["Pb", "4e", 0.4439, 0.7051, 0.2269], ["Pb", "4e", 0.4493, 0.0977, 0.7563]], "relaxed_in": "r²SCAN", "before_relaxation": {"source": "a measured one from the Crystallography Open Database", "space_group": "P2_1/c", "cell": {"a": 10.042, "b": 14.781, "c": 17.211, "beta": 114.88}, "sites": [["Cs", "4e", 0.1335, 0.2276, 0.1211], ["Cs", "4e", 0.2301, 0.5674, 0.3415], ["Cs", "4e", 0.2682, 0.5375, 0.0137], ["Cs", "4e", 0.3061, 0.2278, 0.9088], ["Pb", "4e", 0.0404, 0.5772, 0.5942], ["Pb", "4e", 0.0941, 0.6547, 0.7737], ["Pb", "4e", 0.0993, 0.7126, 0.135], ["Pb", "4e", 0.2884, 0.6921, 0.5566], ["Pb", "4e", 0.2971, 0.0077, 0.2781], ["Pb", "4e", 0.3274, 0.0097, 0.1034], ["Pb", "4e", 0.4286, 0.6791, 0.8694], ["Pb", "4e", 0.442, 0.6982, 0.2254], ["Pb", "4e", 0.4438, 0.101, 0.7514]]}}, "measured": ["Measured at an unlisted temperature: a = 10.042 Å, b = 14.781 Å, c = 17.211 Å and β = 114.88° (Inorganic Chemistry, 1998; COD 4322916). The relaxed volume is 6.3% larger. In the measured cell, the relaxed fractional coordinates put every atom within 0.22 Å of its measured place."], "notes_on_the_results": {"notes": ["DFT reaches this structure both by itself and after a learned potential has taken the relaxation's first steps. No distortion of lower symmetry was looked for, except any that an order of spins or orbitals brings, so the crystal may be unstable against one.", "Its volume ends 6% larger than in the measured structure from which it began, which is beyond the usual error.", "The relaxed crystal is itself among the listed phases, one from the Materials Project, and the Materials Project or the COD lists a sample in its space group.", "No moments survive from a start with parallel spins.", "The band gap is indirect, from Γ to a point near k = (0.47, 0.19, 0.05). The least direct gap lies at a point near k = (0, 0.33, 0). Here k is in the reciprocal axes of the conventional cell.", "Its band edges weren't searched for again with spin–orbit coupling, so its gap with that may be too wide.", "Spin–orbit coupling narrows the gap in r²SCAN little, if at all. In our tests on such compounds of Pb, Bi or Po, that gap was typically 20 to 30% narrower than HSE06's, which may itself be too wide."]}, "run_times": {"relaxation_and_ground_state": ["The learned potential PET-MAD, first guess at the structure, which DFT may not use (52 atoms): 23 s on 4 vCPUs (AMD EPYC).", "Our DFT code, r²SCAN single point, 3 runs (52 atoms): from 17 s (4 k-points) to 63 s (6 k-points, spin-polarised) on 16 vCPUs (Intel Xeon), summing to 2.0 min.", "Our DFT code, r²SCAN relaxation, 3 runs (52 atoms): from 48 s (4 k-points, 7 steps) to 2.6 min (20 k-points, 9 steps) on 16 vCPUs (Intel Xeon), summing to 4.4 min.", "Our DFT code, r²SCAN single point with band energies, 3 runs (52 atoms, 4 k-points): from 71 s (bands at 23 k-points) to 3.2 min (bands at 41 k-points) on 16 vCPUs (Intel Xeon), summing to 6.8 min.", "Our DFT code, r²SCAN+SOC single point with band energies (52 atoms, 4 k-points, bands at 13 k-points): 5.3 min on 16 vCPUs (Intel Xeon).", "Together these used 5.0 vCPU-hours."]}}